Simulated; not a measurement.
{"formula": "VMn2Ga5", "space_group": "I4/mmm", "property": "relaxed structure and formation energy", "method": {"name": "r²SCAN", "program": "dft", "known_error": "On magnetic metals in our tests, it missed measured formation enthalpies by 0.08 eV per atom and volumes by 2% on average. Its competing phases and elements may have used any of our builds. Put on one zero, their energies agreed within 0.13 meV per atom in nine of ten, but about one magnetic run in fifty ended in another state."}, "notes": ["A learned potential took the relaxation's first steps, and DFT finished it. No distortion of lower symmetry was looked for, except any that an order of spins or orbitals brings, so the crystal may be unstable against one.", "The hull is built from a list of measured and predicted phases of these elements, in the same method. Most of those were relaxed by a learned potential and then loosely by DFT, which in a few left the potential's cell as it was.", "In our tests the cohesive energies of 22 transition metals missed by 0.4 eV per atom on average, and a compound carries its elements' errors in proportion.", "The states at the Fermi level are averaged over about 0.1 eV.", "A label such as Ga1 counts that element's sites, in the structure's order.", "The formation energy is relative to bcc V, antiferromagnetic δ-Mn (lower in r²SCAN than its usual form) and α-Ga.", "Our list of phases has no other structure of this formula, so none was compared.", "r²SCAN can give a metal moments that are too large, or that the real one lacks, and can choose the wrong order."], "values": {"formation_energy_eV_per_atom": -0.175, "energy_above_hull_meV_per_atom": 81, "cohesive_energy_eV_per_atom": 3.34, "band_gap_eV": 0.0, "states_at_fermi_level_per_eV_per_atom": 0.41, "unenhanced_sommerfeld_coefficient_mJ_per_K2_per_mol_of_atoms": 0.96, "density_g_per_cm3": 7.32, "volume_Å3_per_atom": 14.45, "magnetic_order": "ferrimagnetic", "kind_of_order_is_decided_in_this_method": true, "net_moment_μB_per_formula_unit": 4.42, "dimensions_of_bonding": 3, "is_polar": false, "nearest_neighbours_Å": {"Mn–Ga": 2.59, "V–Ga": 2.76}, "neighbours": {"V": "12 Ga (4 at 2.76 and 8 at 2.78 Å) [cuboctahedron]", "Mn": "8 Ga (4 at 2.59 and 4 at 2.75 Å) and 4 Mn at 2.77 Å [cuboctahedron]", "Ga1": "4 V at 2.76 Å and 8 Ga at 2.78 Å [cuboctahedron]", "Ga2": "4 Mn (2 at 2.59 and 2 at 2.75 Å), 6 Ga (4 at 2.76 and 2 at 2.78 Å) and 2 V at 2.78 Å [cuboctahedron]"}, "shortest_distances_of_other_pairs_Å": {"V–Mn": 3.69, "V–V": 3.9}, "lowest_mixture_of_other_formulas": [{"formula": "MnGa", "space_group": "P4/mmm", "share_of_atoms": 0.458, "formation_energy_eV_per_atom": -0.236, "structure_is_from": "the Materials Project"}, {"formula": "V2Ga5", "space_group": "P4/mbm", "share_of_atoms": 0.438, "formation_energy_eV_per_atom": -0.305, "structure_is_from": "the Materials Project"}, {"formula": "MnGa4", "space_group": "Im-3m", "share_of_atoms": 0.104, "formation_energy_eV_per_atom": -0.14, "structure_is_from": "the Materials Project"}], "energy_above_that_mixture_meV_per_atom": 81}, "structure": {"cell": {"a": 3.897, "c": 15.225}, "sites": [["V", "2a", 0, 0, 0], ["Mn", "4e", 0, 0, 0.2423], ["Ga", "2b", 0, 0, 0.5], ["Ga", "8g", 0, 0.5, 0.1303]], "relaxed_in": "r²SCAN", "before_relaxation": {"source": "a calculated one from the Alexandria database", "space_group": "I4/mmm", "cell": {"a": 3.83, "c": 15.416}, "sites": [["V", "2a", 0, 0, 0], ["Mn", "4e", 0, 0, 0.2457], ["Ga", "2b", 0, 0, 0.5], ["Ga", "8g", 0, 0.5, 0.1342]]}}, "run_times": {"relaxation_and_ground_state": ["The learned potential PET-OMat, first guess at the structure, which DFT may not use (8 atoms): 17 s on 4 vCPUs (AMD EPYC).", "r²SCAN single point, 14 runs (spin-polarised): from 10 s (8 atoms, 400 k-points, light settings) to 77 s (8 atoms, 512 k-points, light settings) on 4 vCPUs (Intel Xeon), summing to 6.2 min.", "r²SCAN single point, 10 runs (spin-polarised, light settings): from 5 s (16 atoms, 256 k-points) to 48 s (32 atoms, 128 k-points) on 16 vCPUs, summing to 3.0 min.", "r²SCAN relaxation, 6 runs (spin-polarised): from 14 s (8 atoms, 400 k-points, 6 steps) to 93 s (16 atoms, 196 k-points, 10 steps) on 16 vCPUs, summing to 3.5 min.", "r²SCAN single point (8 atoms, 576 k-points, spin-polarised, light settings): 36 s on 4 vCPUs (Intel Xeon).", "r²SCAN single point with band energies (8 atoms, 800 k-points, bands at 172 k-points, spin-polarised): 9 s on 16 vCPUs (AMD EPYC).", "Together these used 2.2 vCPU-hours."]}}